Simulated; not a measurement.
{"formula": "W3MoSe8", "space_group": "P-6m2", "property": "core-level shift in X-ray photoemission", "of": {"line": "Se 3d", "reference": "2H-NbSe₂, in space group 194"}, "method": {"name": "r²SCAN without spin–orbit coupling, with a core electron taken out of one atom in a supercell of 108 atoms, and the valence electrons relaxed (ΔSCF). Our own script subtracts the reference crystal's result", "program": "VASP 6.6.1, with our DFT code and pydefect 0.10.1 for a charged supercell's images", "known_error": "In our tests on 31 lines of mostly covalent crystals with a gap and no oxygen or halogen, it missed the measured shifts by 0.3 eV on average, usually too high, and by about 0.9 in diamond, AlN and ZnS, while in ionic oxides most shifts were about 1 eV too high."}, "notes": ["The hole leaves the supercell charged. The screening part includes a correction of −0.05 eV for its periodic images, with the electrons' permittivity of 6.4 to 14.8 that our DFT code gives in r²SCAN.", "Counted from the valence band's top, as the known error's measurements of such crystals are too, a shift tells as much of that top as of the atom's charge. Counted from the Fermi level, as most spectra are, the line would lie higher by up to that top's real distance from the conduction band. The top is r²SCAN's, whose error differs between kinds of state, so a small shift between two crystals with unlike tops may be the functional's.", "The sites of Se are numbered as the structure lists them, and a value without a site is the mean over its atoms.", "A positive shift is a higher binding energy than the reference's. The initial-state part is from the level's depth in the ground state, and the screening part is positive where the hole is screened less well than in the reference. Satellites, vibrations and surfaces are left out.", "The level's depth is from the crystal's own cell, and the screening part from two runs of the supercell with the same settings, with the hole and without. There the hole's atom is a species of its own, and the others may have softer PAW files.", "The reference was calculated at its measured structure."], "caution": "The crystal's structure or ground state is in some doubt; see the notes after the results.", "structure": {"cell": {"a": 3.301, "c": 26.271}, "sites": [["W", "1a", 0, 0, 0], ["W", "2h", "1/3", "2/3", 0.2502], ["Mo", "1b", 0, 0, 0.5], ["Se", "2g", 0, 0, 0.1869], ["Se", "2g", 0, 0, 0.3136], ["Se", "2h", "1/3", "2/3", 0.0634], ["Se", "2h", "1/3", "2/3", 0.4369]], "relaxed_in": "r²SCAN+rVV10", "starting_structure": "an ordered model of a disordered alloy, made by putting other elements into a structure from the Materials Project or the Crystallography Open Database and relaxing it with the learned potential PET-OMat"}, "values": {"binding_energy_from_the_valence_band_top_eV": 54.15, "binding_energy_shift_eV": 1.05, "initial_state_part_eV": 0.64, "screening_part_eV": 0.41, "binding_energy_from_the_valence_band_top_by_site_eV": {"Se1": 54.18, "Se2": 54.16, "Se3": 54.17, "Se4": 54.08}, "binding_energy_shift_by_site_eV": {"Se1": 1.08, "Se2": 1.06, "Se3": 1.07, "Se4": 0.98}, "initial_state_part_by_site_eV": {"Se1": 0.63, "Se2": 0.63, "Se3": 0.62, "Se4": 0.65}, "screening_part_by_site_eV": {"Se1": 0.44, "Se2": 0.43, "Se3": 0.45, "Se4": 0.32}, "counted_from": "the valence band's top", "reference_counted_from": "the Fermi level"}, "ground_state": {"method": "r²SCAN+rVV10", "program": "our DFT code", "energy_above_hull_meV_per_atom": 1, "magnetic_order": "none"}, "notes_on_the_results": {"notes": ["The remaining notes are on the crystal's structure and ground state.", "At its size, the gap in r²SCAN+rVV10 is typically 20 to 40% too narrow, by our tests, and can be under half the real one."]}, "run_times": {"this_property": ["Our DFT code, r²SCAN DFPT permittivity and Born charges with their ground state (12 atoms, 242 k-points, further k-points of its own for the field's response): 67 s on 16 vCPUs (AMD EPYC).", "pydefect, image-charge correction: 2 s on 4 vCPUs (AMD EPYC).", "Its runs, timed or not, include those on its reference."]}}